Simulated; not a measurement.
{"formula": "AgAuSn", "space_group": "R-3m", "property": "relaxed structure and formation energy", "method": {"name": "r²SCAN", "program": "dft", "known_error": "On alloys and other crystals with few anions or none in our tests, it missed measured formation enthalpies by 0.05 eV per atom and volumes by 1.5% on average. Its competing phases and elements may have used any of our builds. Put on one zero, their energies agreed within 0.13 meV per atom in nine of ten, but about one magnetic run in fifty ended in another state."}, "notes": ["A learned potential took the relaxation's first steps, and DFT finished it. No distortion of lower symmetry was looked for, except any that an order of spins or orbitals brings, so the crystal may be unstable against one.", "The values with spin–orbit coupling rest on a further run, with no atom moved. All the others leave it out.", "The hull is built from a list of measured and predicted phases of these elements, in the same method. Most of those were relaxed by a learned potential and then loosely by DFT, which in a few left the potential's cell as it was.", "In our tests the cohesive energies of 22 transition metals missed by 0.4 eV per atom on average, and a compound carries its elements' errors in proportion.", "The states at the Fermi level are averaged over about 0.1 eV.", "A label such as Ag1 counts that element's sites, in the structure's order.", "The formation energy is relative to fcc Ag, fcc Au and grey Sn.", "Our list of phases has no other structure of this formula, so none was compared.", "r²SCAN puts grey tin, the reference for Sn, about 0.1 eV per atom too far below white tin, the metal (against the real difference in Mehl et al., arXiv:2010.07168). So a metal's formation energy can be about 0.1 eV too high for each Sn atom, as our fit to measured intermetallics also finds, with a wide scatter. That changes its energy above the hull only where elemental Sn is a competing phase."], "values": {"formation_energy_eV_per_atom": -0.015, "energy_above_hull_meV_per_atom": 75, "cohesive_energy_eV_per_atom": 3.2, "band_gap_eV": 0.0, "states_at_fermi_level_per_eV_per_atom": 0.28, "unenhanced_sommerfeld_coefficient_mJ_per_K2_per_mol_of_atoms": 0.67, "density_g_per_cm3": 10.78, "volume_Å3_per_atom": 21.74, "magnetic_order": "none", "formation_energy_with_spin_orbit_eV_per_atom": -0.019, "band_gap_with_spin_orbit_eV": 0.0, "states_at_fermi_level_with_spin_orbit_per_eV_per_atom": 0.28, "dimensions_of_bonding": 3, "is_polar": false, "nearest_neighbours_Å": {"Ag–Au": 2.71, "Au–Sn": 2.89}, "neighbours": {"Ag1": "2 Au at 2.71 Å (180° apart) and 6 Sn at 3.06 Å", "Ag2": "6 Au at 2.79 Å and 6 Sn at 3.34 Å", "Au": "4 Ag (1 at 2.71 and 3 at 2.79 Å), 4 Sn (3 at 2.89 and 1 at 2.94 Å) and 3 Au at 3.18 Å", "Sn": "4 Au (3 at 2.89 and 1 at 2.94 Å) and 6 Ag (3 at 3.06 and 3 at 3.34 Å)"}, "lowest_mixture_of_other_formulas": [{"formula": "Au2Sn3", "space_group": "Pnma", "share_of_atoms": 0.556, "formation_energy_eV_per_atom": -0.115, "structure_is_from": "our own calculations"}, {"formula": "Ag3Au", "space_group": "Pm-3m", "share_of_atoms": 0.444, "formation_energy_eV_per_atom": -0.059, "structure_is_from": "the Materials Project"}], "energy_above_that_mixture_meV_per_atom": 75}, "structure": {"cell": {"a": 4.573, "c": 21.606}, "sites": [["Ag", "3a", 0, 0, 0], ["Ag", "3b", 0, 0, 0.5], ["Au", "6c", 0, 0, 0.1256], ["Sn", "6c", 0, 0, 0.2617]], "relaxed_in": "r²SCAN", "before_relaxation": {"source": "a calculated one from the Alexandria database", "space_group": "R-3m", "cell": {"a": 4.622, "c": 21.734}, "sites": [["Ag", "3a", 0, 0, 0], ["Ag", "3b", 0, 0, 0.5], ["Au", "6c", 0, 0, 0.1262], ["Sn", "6c", 0, 0, 0.2626]]}}, "notes_on_the_results": {"notes": ["No lower state came from starting with parallel spins."]}, "run_times": {"relaxation_and_ground_state": ["The learned potential PET-MAD, first guess at the structure, which DFT may not use (6 atoms): 7 s on 4 vCPUs (AMD EPYC).", "r²SCAN single point, 5 runs (6 atoms): from 7 s (256 k-points, light settings) to 19 s (864 k-points) on 4 vCPUs (Intel Xeon), summing to 60 s.", "r²SCAN relaxation (6 atoms, 320 k-points, 6 steps): 19 s on 4 vCPUs (Intel Xeon).", "r²SCAN single point with band energies (6 atoms, 392 k-points, bands at 168 k-points): 27 s on 4 vCPUs (Intel Xeon).", "r²SCAN single point with density of states (6 atoms, 196 k-points, 1,568-point k-mesh for the density of states): 24 s on 4 vCPUs (Intel Xeon).", "r²SCAN+SOC single point with density of states (6 atoms, 196 k-points, 1,568-point k-mesh for the density of states): 21 s on 16 vCPUs (Intel Xeon).", "Together these used 15 vCPU-minutes."]}}